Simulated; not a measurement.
{"formula": "MgCdSn2P4", "space_group": "I-4", "property": "surface energy and band edges", "of": {"face": "(1 0 1)", "terminations": ["Cd, with P at 0.68 Å and Sn at 1.31 Å beneath it as cut", "P, with Mg at 0.65 Å beneath it as cut"]}, "method": {"name": "r²SCAN+rVV10 on a slab", "program": "dft"}, "notes": ["The cut breaks 5.2 Cd–P (2.57 Å), 2.6 Mg–P (2.53 Å) and 2.6 Sn–P (2.52 Å) bonds per nm², for the two new faces together.", "The slab's two sides differ, so its energy and stress are their means, and any pair of numbers is in the order of the terminations.", "The slab is bare and stoichiometric. A learned potential (PET-OMat) chose its cut.", "The values leave out spin–orbit coupling.", "The remaining notes are on the crystal's structure and ground state.", "The gap in r²SCAN+rVV10 is typically 20 to 30% too narrow, by our tests."], "caution": "Some of these results are doubtful; see the notes after them.", "values": {"mean_surface_energy_J_per_m2": null, "ionisation_energy_eV": null, "electron_affinity_eV": null}, "structure": {"cell": {"a": 5.898, "c": 11.496}, "sites": [["Mg", "2a", 0, 0, 0], ["Cd", "2c", 0, 0.5, 0.25], ["Sn", "2b", 0, 0, 0.5], ["Sn", "2d", 0, 0.5, 0.75], ["P", "8g", 0.2447, 0.2529, 0.6236]], "relaxed_in": "r²SCAN+rVV10", "starting_structure": "a calculated one from the Open Quantum Materials Database", "slab": {"atoms": 32, "thickness_A": 21.0, "surface_cell": {"a": 5.9, "b": 7.1, "gamma": 114.5}}}, "ground_state": {"method": "r²SCAN+rVV10", "program": "dft", "energy_above_hull_meV_per_atom": 0, "magnetic_order": "none"}, "notes_on_the_results": {"notes": ["As cut, the slab has an electric field inside, from a polar cut or from charge that passes between its sides, and it wasn't relaxed. Another termination of this face needn't have one. Such a field tilts a slab's levels, and makes its energy depend on its thickness. So its figures are unreliable, and none is given as a value."], "on_the_method": {"known_error": "None applies, since it gives no value."}}, "run_times": {"this_property": ["The learned potential PET-OMat, first guess at the structure, which DFT may not use (8 atoms): 7 s on 4 vCPUs (Intel Xeon).", "The learned potential PET-OMat, screening and relaxations of candidate slabs, 4 runs (at most 128 atoms): from 22 s (1 face) to 3.5 min (14 faces) on 16 vCPUs, summing to 5.9 min.", "r²SCAN+rVV10 single point, 31 runs: from 9 s (16 atoms, 40 k-points) to 3.7 min (64 atoms, 50 k-points, cell with vacuum) on 16 vCPUs, summing to 34 min.", "r²SCAN+rVV10 single point, 10 runs: from 7 s (8 atoms, 54 k-points) to 37 s (16 atoms, 90 k-points) on 4 vCPUs, summing to 3.9 min.", "r²SCAN+rVV10 single point (48 atoms, 15 k-points, cell with vacuum): 4 s on one H100 GPU.", "r²SCAN+rVV10 relaxation in a fixed cell (24 atoms, 9 k-points, cell with vacuum, 6 steps): 61 s on 4 vCPUs (AMD EPYC).", "r²SCAN+rVV10 relaxation in a fixed cell, 9 runs (cell with vacuum): from 43 s (48 atoms, 4 k-points, 5 steps) to 3.6 min (64 atoms, 21 k-points, 7 steps) on 16 vCPUs (AMD EPYC), summing to 14 min.", "r²SCAN+rVV10 relaxation in a fixed cell (48 atoms, 6 k-points, cell with vacuum, 6 steps): 6 s on one H100 GPU.", "r²SCAN+rVV10 single point with band energies, 4 runs (cell with vacuum): from 37 s (40 atoms, 9 k-points, bands at 20 k-points) to 2.9 min (64 atoms, 15 k-points, bands at 22 k-points) on 16 vCPUs (AMD EPYC), summing to 7.1 min.", "r²SCAN+rVV10 single point with band energies, 2 runs (8 atoms, bands at 1 k-point): 10 s (75 k-points) and 10 s (32 k-points) on 4 vCPUs.", "HSE06 single point with band energies (8 atoms, 75 k-points, bands at 3 k-points): 29 s on 16 vCPUs (AMD EPYC).", "HSE06 single point, 4 runs (cell with vacuum): from 2.4 min (24 atoms, 4 k-points) to 33 min (48 atoms, 4 k-points) on 16 vCPUs (AMD EPYC), summing to 92 min.", "HSE06 single point, unfinished (48 atoms, 8 k-points, cell with vacuum): 5.0 h on 16 vCPUs (AMD EPYC).", "Together these used 121 vCPU-hours and 10 s of an H100.", "These runs were for 7 cuts of its faces together."]}}